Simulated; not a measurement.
{"formula": "HgCo(SCN)4", "space_group": "I-4", "property": "dielectric response", "method": {"name": "r²SCAN finite displacements for the vibrations and the Born charges, by forces and Berry phases, and HSE06 perturbation theory for the electronic permittivity, at 0 K, in its magnetic order", "program": "dft", "known_error": "In our tests of this method on magnetic insulators in which HSE06 gave a value, most of them with a U, the electronic permittivity was typically 5% from the measured one (12 crystals, whose mean errors reached 10%), and the static one typically 7% (15, many measured at room temperature, whose mean errors reached 21%)."}, "notes": ["Perturbation theory here doesn't take r²SCAN with spin, so the electronic permittivity is HSE06's, on the same structure.", "The indices and the reflectance, at normal incidence, hold well below the gap and above the vibrations, and the polarisability is by Clausius and Mossotti's relation. A single permittivity is a mean over directions, and the single index and the reflectance follow from the mean electronic permittivity. The principal indices are listed lowest first, and the birefringence is their spread.", "Tensors have x along a and y in the plane of a and b, and a Born tensor is that of the atom at its site's listed position, with a row for each direction of the field.", "The listed frequencies are harmonic, at Γ and transverse, with each degenerate set given once. Stability away from Γ wasn't calculated.", "The static permittivity is for a cell that keeps its shape, so it leaves out any part from a piezoelectric strain.", "The values leave out spin–orbit coupling.", "The remaining notes are on the crystal's structure and ground state.", "r²SCAN can choose the wrong magnetic order, or give one to a crystal that really has none."], "caution": "The crystal's structure or ground state is in some doubt; see the notes after the results.", "values": {"static_permittivity": 5.39, "electronic_permittivity": 3.56, "ionic_permittivity": 1.83, "refractive_index": 1.89, "principal_refractive_indices": [1.74, 1.957, 1.957], "birefringence": 0.218, "reflectance_below_the_gap": 0.094, "electronic_polarisability_Å3_per_formula_unit": 31.1, "static_permittivity_tensor": [[5.74, 0, 0], [0, 5.74, 0], [0, 0, 4.7]], "electronic_permittivity_tensor": [[3.83, 0, 0], [0, 3.83, 0], [0, 0, 3.03]], "born_charges_e": [{"site": "Hg", "mean": 2.07, "tensor": [[2.43, -0.72, 0], [0.72, 2.43, 0], [0, 0, 1.36]]}, {"site": "Co", "mean": 2.39, "tensor": [[2.63, 0.29, 0], [-0.29, 2.63, 0], [0, 0, 1.92]]}, {"site": "C", "mean": 1.02, "tensor": [[0.14, -0.25, -0.14], [-0.98, 2.39, 1.59], [-0.28, 0.92, 0.52]]}, {"site": "N", "mean": -1.24, "tensor": [[-0.64, 0.21, 0.19], [0.69, -2.21, -1.12], [0.23, -0.72, -0.88]]}, {"site": "S", "mean": -0.89, "tensor": [[-0.37, -0.04, 0.15], [-0.01, -1.84, -0.43], [0.13, -0.24, -0.46]]}], "infrared_active_frequencies_cm-1": [32, 62, 72, 82, 131, 168, 174, 181, 211, 216, 299, 310, 451, 452, 470, 472, 834, 835, 2156, 2166], "permittivity_that_each_adds": [0.39, 0.43, 0.14, 0.05, 0.04, 0.02, 0.04, 0.28, 0.01, 0.08, 0.05, 0.22, 0.0, 0.01, 0.0, 0.01, 0.0, 0.01, 0.01, 0.06], "other_optical_frequencies_cm-1": [65, 103, 183, 222, 233, 450, 470, 833, 2189], "highest_polar_longitudinal_frequency_cm-1": 2193}, "structure": {"cell": {"a": 11.1, "c": 4.589}, "sites": [["Hg", "2a", 0, 0, 0], ["Co", "2c", 0, 0.5, 0.25], ["C", "8g", 0.0742, 0.2777, 0.8883], ["N", "8g", 0.0451, 0.3632, 0.0183], ["S", "8g", 0.1179, 0.16, 0.7018]], "relaxed_in": "r²SCAN", "starting_structure": "a calculated one from the Materials Project"}, "ground_state": {"method": "r²SCAN", "program": "dft", "energy_above_hull_meV_per_atom": 293, "magnetic_order": "ferromagnetic", "kind_of_order_is_decided_in_this_method": false}, "notes_on_the_results": {"notes": ["Of the 1.83 that the ions add to the mean permittivity, 0.43 comes from the vibration at 62 cm⁻¹ (kinetic energy 42% Hg, 19% S, 15% N and 15% Co), 0.39 from that at 32 cm⁻¹ (50% Hg, 16% Co, 13% S and 13% N) and 0.28 from that at 181 cm⁻¹ (38% N, 29% S and 22% C). The polar vibrations' mean frequency, weighted by what each adds and taken over inverse squares, is 58 cm⁻¹.", "The lowest optical vibration's kinetic energy is 50% Hg, 16% Co, 13% S and 13% N, and the highest one's 58% C and 41% N.", "For comparison, the crystal was relaxed again and calculated wholly in PBEsol, with a U of 3.32 eV on Co. Its volume there is 3.1% larger. Its gap on the k-mesh is then 2.20 eV. That gives a mean electronic permittivity of 3.92 and a static one of 5.48, with the lowest vibration at 33 cm⁻¹. That relaxation, and any run in PBEsol with phonons or Berry phases, count in this record's times, but not in its values.", "The remaining notes are on the crystal's structure and ground state.", "The magnetic order is undecided, since the lowest states are too close to rank with confidence.", "The gap depends on the order: in r²SCAN and on the same k-points, another state, with opposed spins and no net moment, has a gap that is 0.13 eV wider.", "Without a U, the gap in r²SCAN of a compound with moments on an open d shell can be several times too narrow."]}, "run_times": {"this_property": ["r²SCAN finite-difference Γ-point phonons with their ground state (14 atoms, 48 k-points, spin-polarised): 3.6 min on 16 vCPUs (Intel Xeon).", "r²SCAN single point with Berry-phase polarisation, 23 runs (14 atoms, 7×7×7 k-mesh, spin-polarised): 16 s to 3.0 min each on 16 vCPUs, summing to 19 min.", "HSE06 single point (14 atoms, 24 k-points, spin-polarised): 19 s on 16 vCPUs (AMD EPYC).", "HSE06 DFPT permittivity and Born charges with their ground state (14 atoms, 24 k-points, further k-points of its own for the field's response, spin-polarised): 4.0 min on 32 vCPUs (Intel Xeon).", "PBEsol+U single point, 5 runs (14 atoms, spin-polarised): from 10 s (45 k-points) to 55 s (160 k-points) on 4 vCPUs (Intel Xeon), summing to 1.8 min.", "PBEsol+U search for the lowest filling of the orbitals, 2 runs (14 atoms, spin-polarised, light settings): 14 s (3×3×3 k-mesh) and 23 s (24 k-points) on 4 vCPUs (Intel Xeon).", "PBEsol+U relaxation (14 atoms, 45 k-points, spin-polarised, 8 steps): 46 s on 4 vCPUs (Intel Xeon).", "PBEsol+U single point with band energies, 3 runs (14 atoms, 160 k-points, spin-polarised): from 17 s (bands at 30 k-points) to 20 s (bands at 45 k-points) on 16 vCPUs (Intel Xeon), summing to 55 s.", "PBEsol+U DFPT Γ-point phonons, permittivity and Born charges with their ground state (14 atoms, 48 k-points, further k-points of its own for the field's response, spin-polarised): 59 s on 16 vCPUs (Intel Xeon).", "Together these used 9.0 vCPU-hours."]}}